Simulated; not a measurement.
{"formula": "La2GeSe", "space_group": "P4/mmm", "property": "Bader charges", "method": {"name": "r²SCAN+rVV10, with Bader's analysis of the density", "program": "our DFT code", "known_error": "In our tests on over 100 crystals, our DFT code's and VASP's mean charges of an element differed by 0.01 e in the median, and by about 0.3 e at most, in perchlorates, where our DFT code's match a calculation with all the electrons."}, "notes": ["Sites are numbered by element in the order of the structure's list, and are given only where an element's atoms differ by 0.05 e or more.", "A Bader charge is not an oxidation state: in a salt it's usually smaller, and in an alloy it also counts how the atoms share the space.", "Our own script averages the atoms' charges, and gives any maximum of the density on a bond between two like atoms of a non-metal or metalloid to those atoms.", "Electrons between the atoms, as in an electride, count as an atom's unless the density has a maximum there."], "structure": {"cell": {"a": 4.365, "c": 6.151}, "sites": [["La", "1a", 0, 0, 0], ["La", "1d", 0.5, 0.5, 0.5], ["Ge", "1b", 0, 0, 0.5], ["Se", "1c", 0.5, 0.5, 0]], "relaxed_in": "r²SCAN+rVV10", "starting_structure": "a calculated one, made by putting other elements into a structure from the Materials Project or the Crystallography Open Database and relaxing it with the learned potential PET-OMat"}, "values": {"mean_charges_e": {"La": 1.56, "Ge": -1.71, "Se": -1.41}, "charges_of_unlike_sites_e": {"La1": 1.61, "La2": 1.51}, "mean_basin_volumes_Å3": {"La": 23.8, "Ge": 36.4, "Se": 33.2}}, "ground_state": {"method": "r²SCAN+rVV10", "program": "our DFT code", "energy_above_hull_meV_per_atom": 0, "magnetic_order": "none"}, "run_times": {"this_property": ["Our DFT code, r²SCAN+rVV10 single point with Bader charges (4 atoms, 1,792 k-points): 25 s on 4 vCPUs (AMD EPYC)."]}}